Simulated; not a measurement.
{"formula": "BiAl2S4", "space_group": "P4/nnc", "property": "lattice thermal conductivity", "of": {"temperature_K": 300}, "method": {"name": "the phonons' Boltzmann equation with three-phonon, four-phonon and isotope scattering, and wave-like tunnelling between branches, on forces from r²SCAN", "program": "The DFT code, phono3py 4.13 and FourPhonon 1.3, with our own scripts for the force constants", "known_error": "In our test of r²SCAN near 300 K on 44 crystals that are bonded in three dimensions, it lay typically 13% above single crystals' measured values and 50% above polycrystals', and one in ten was off by a factor of 2."}, "notes": ["The crystal is taken as perfectly ordered, and any mixing of its elements on one kind of site, as in a solid solution, would usually lower the conductivity, and greatly if their masses differ widely.", "The conductivity is a mean over directions, for the perfect lattice as it is at 0 K, whether or not that survives to this temperature.", "The force constants were fitted to the forces in 50 randomly displaced supercells, with Born charges found by perturbation theory with r²SCAN.", "The strongest bonds set the cubic forces' share, which says little of a loosely held atom.", "The carriers' medians are weighted by the heat that each mode carries, and that of the free path needn't be the product of the other two. These medians follow whichever modes still carry the heat, so more scattering can raise them.", "The carriers' speed along a direction is only its part that way, and the figures that name no direction are of the mean.", "Branches are counted from the lowest at each wavevector.", "The phonons' mesh has 245 wavevectors, and a listed mode's share of the heat is that of all its equivalent wavevectors together. The modes nearest Γ also stand for the longer waves that the mesh misses, so their shares, and those of the lowest frequencies, depend on the mesh.", "Tunnelling between branches is in the conductivity, and is left out of the shares of the heat and of the medians.", "The grains' walls are taken to scatter every phonon. The values by axis within one grain have the bulk crystal's tunnelling.", "Wavevectors q are in the reciprocal axes of the conventional cell.", "The vibrations are calculated without spin–orbit coupling, which can shift them with such heavy atoms.", "The remaining notes are on the crystal's structure and ground state.", "Without spin–orbit coupling, the gap in r²SCAN of a compound of Pb, Bi or Po can be far wider than the real one, as it is in PbTe and Bi₂Te₃.", "With spin–orbit coupling a gap in r²SCAN is usually too narrow, so it needn't be nearer the real one than the gap without."], "caution": "Some of these results are doubtful; see the notes after them.", "structure": {"origin_choice": 2, "cell": {"a": 7.621, "c": 11.944}, "sites": [["Bi", "4e", 0.25, 0.25, 0.1188], ["Al", "4c", 0.25, 0.75, 0.75], ["Al", "4d", 0.25, 0.75, 0], ["S", "16k", 0.0895, 0.5944, 0.6251]], "relaxed_in": "r²SCAN", "starting_structure": "a calculated one from the Materials Project"}, "values": {"conductivity_W_per_m_K": 5.4, "conductivity_by_axis_W_per_m_K": {"a": 4.0, "b": 4.0, "c": 8.3}, "isotopically_pure_conductivity_W_per_m_K": 5.5, "conductivity_in_100_nm_grains_W_per_m_K": 3.1, "conductivity_by_axis_within_one_100_nm_grain_W_per_m_K": {"a": 2.0, "b": 2.0, "c": 5.3}, "frequency_below_which_heat_is_carried_in_100_nm_grains_cm-1": {"50%": 82, "90%": 265}, "percent_of_heat_by_the_lowest_three_branches_in_100_nm_grains": 36, "lattice_thermal_diffusivity_mm2_per_s": 3.7, "isochoric_heat_capacity_MJ_per_m3_K": 1.45, "heat_carriers": {"median_free_path_nm": 69, "median_speed_km_per_s": 2.1, "median_lifetime_ps": 40, "percent_of_heat_capacity_that_carries_half_the_heat": 1.2}, "heat_carriers_along_the_best_direction": {"median_speed_km_per_s": 2.4, "median_lifetime_ps": 10, "percent_of_heat_capacity_that_carries_half_the_heat": 0.96}, "heat_carriers_along_the_worst_direction": {"median_speed_km_per_s": 1.6, "median_lifetime_ps": 50, "percent_of_heat_capacity_that_carries_half_the_heat": 0.36}, "frequency_below_which_heat_is_carried_cm-1": {"50%": 34, "90%": 221}, "percent_of_heat_by_frequency_cm-1": {"0 to 50": 64, "50 to 100": 6, "100 to 150": 15, "150 to 200": 3, "200 to 250": 4, "250 to 300": 4, "over 300": 3}, "percent_of_heat_by_branch": {"1": 22, "2": 19, "3": 17, "4": 4, "5": 4, "6": 2, "7 to 84": 33}, "modes_that_carry_the_most_heat": [{"branch": 3, "at": "q = (1/7, 0, 1/5)", "equivalent_wavevectors": 8, "frequency_cm-1": 31, "speed_km_per_s": 2.9, "lifetime_ps": 76, "percent_of_heat": 3.7}, {"branch": 2, "at": "q = (1/7, 0, 0)", "equivalent_wavevectors": 4, "frequency_cm-1": 13, "speed_km_per_s": 2.1, "lifetime_ps": 220, "percent_of_heat": 3.6}, {"branch": 3, "at": "q = (0, 0, 1/5)", "equivalent_wavevectors": 2, "frequency_cm-1": 27, "speed_km_per_s": 3.9, "lifetime_ps": 150, "percent_of_heat": 3.5}, {"branch": 3, "at": "q = (1/7, 0, 0)", "equivalent_wavevectors": 4, "frequency_cm-1": 23, "speed_km_per_s": 3.5, "lifetime_ps": 77, "percent_of_heat": 3.4}, {"branch": 1, "at": "q = (1/7, 0, 0)", "equivalent_wavevectors": 4, "frequency_cm-1": 10, "speed_km_per_s": 1.6, "lifetime_ps": 320, "percent_of_heat": 3.1}, {"branch": 2, "at": "q = (1/7, 0, 1/5)", "equivalent_wavevectors": 8, "frequency_cm-1": 23, "speed_km_per_s": 2.5, "lifetime_ps": 84, "percent_of_heat": 3.0}, {"branch": 1, "at": "q = (1/7, 0, 1/5)", "equivalent_wavevectors": 8, "frequency_cm-1": 16, "speed_km_per_s": 1.8, "lifetime_ps": 130, "percent_of_heat": 2.5}, {"branch": 1, "at": "q = (1/7, 1/7, 1/5)", "equivalent_wavevectors": 8, "frequency_cm-1": 25, "speed_km_per_s": 2.1, "lifetime_ps": 95, "percent_of_heat": 2.3}], "heat_capacity_weighted_anharmonic_linewidth_percent_of_frequency": 1.5, "cubic_forces_at_classical_thermal_displacements_percent_of_harmonic": 17, "four_phonon_percent_of_heat_carrying_phonons_scattering": 7, "tunnelling_percent_of_conductivity": 5}, "ground_state": {"method": "r²SCAN", "program": "dft", "energy_above_hull_meV_per_atom": 0, "magnetic_order": "none"}, "notes_on_the_results": {"notes": ["The conductivity would be 8% higher without four-phonon scattering, and 1% lower in the relaxation-time approximation.", "Our own correction for the longest sound waves, which phono3py's mesh samples poorly, gives 13% of the conductivity.", "Tunnelling isn't calculated again for the mean values without four-phonon scattering, with one isotope of each element and in grains, but is held at 0.26 W/(m K).", "By the fitted force constants, the lowest optical mode at Γ is 38 cm⁻¹, moving the atoms mostly perpendicular to c, with 79% of its kinetic energy on Bi and 16% on S; and the lowest mode of the waves that double the cell, at Z, is 27 cm⁻¹, moving the atoms mostly perpendicular to c, with 67% of its kinetic energy on Bi and 24% on S. Under 40 cm⁻¹ the fit can be off by tens of cm⁻¹, and can hide a weak instability.", "A separate calculation of its harmonic spectrum, by frozen waves, found no imaginary mode at its own wavevectors."]}, "run_times": {"this_property": ["Drawing of randomly displaced supercells: 2 s on 4 vCPUs (Intel Xeon).", "r²SCAN single point, 27 runs: from 25 s (84 atoms, 4 k-points) to 2.9 min (84 atoms, 12 k-points) on 4 vCPUs, summing to 27 min.", "r²SCAN single point, 9 runs: from 3 s (140 atoms, 2 k-points) to 4 s (140 atoms, 2×2×2 k-mesh) on one H100 GPU, summing to 28 s.", "r²SCAN single point, 18 runs: from 9 s (84 atoms, 4 k-points) to 66 s (140 atoms, 2×2×2 k-mesh) on 16 vCPUs, summing to 8.0 min.", "r²SCAN DFPT permittivity and Born charges with their ground state (28 atoms, 18 k-points, further k-points of its own for the field's response): 33 s on 16 vCPUs (AMD EPYC).", "phono3py and FourPhonon, phonon Boltzmann transport with three-phonon scattering and randomly sampled four-phonon processes, after a fit of force constants to given forces (28 atoms, 245 three-phonon q-points): 3.9 min on 16 vCPUs (AMD EPYC).", "Together these used 5.2 vCPU-hours and 28 s of an H100."]}}